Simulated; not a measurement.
{"formula": "Ba3Sc2O6", "space_group": "I4/mmm", "property": "effective masses", "method": {"name": "r²SCAN without spin–orbit coupling or phonons, as the bare bands' conductivity masses, averaged over each edge's carriers at 300 K", "program": "The DFT code and BoltzTraP2 26.3.1", "known_error": "In our tests against HSE06 with spin–orbit coupling, r²SCAN's mean masses were 8% off for the electrons of 12 semiconductors and 13% off for the holes of nine, which were mostly too light."}, "notes": ["A carrier's mass is the harmonic mean over directions.", "The distance to the next band is the least at one k-point, among the states within 0.1 eV of the edge.", "Values are capped at 50 mₑ. A heavier mass is only rough, and the interpolation's noise can make it far too light.", "Coordinates of k are in the reciprocal axes of the conventional cell.", "The remaining notes are on the crystal's structure and ground state.", "The gap in r²SCAN is typically 20 to 30% too narrow, by our tests."], "structure": {"cell": {"a": 4.15, "c": 21.412}, "sites": [["Ba", "2a", 0, 0, 0], ["Ba", "4e", 0, 0, 0.1817], ["Sc", "4e", 0, 0, 0.3971], ["O", "4e", 0, 0, 0.3058], ["O", "8g", 0, 0.5, 0.0856]], "relaxed_in": "r²SCAN", "starting_structure": "a calculated one, made by putting other elements into a structure from the Materials Project or the Crystallography Open Database and relaxing it with the learned potential PET-OMat"}, "values": {"electron_mass_mₑ": 1.1, "electron_masses_by_direction_mₑ": {"in the ab plane": 0.74, "along c": "over 50"}, "electron_density_of_states_mass_mₑ": 2.1, "effective_density_of_conduction_states_at_300_K_per_cm3": 7.4e+19, "conduction_bottom_at": "zone-boundary point k = (0.5, 0.5, 0)", "distance_to_the_next_conduction_band_eV": 2.14, "hole_mass_mₑ": 1.6, "hole_masses_by_direction_mₑ": {"in the ab plane": 1.1, "along c": "over 50"}, "hole_density_of_states_mass_mₑ": 2.7, "effective_density_of_valence_states_at_300_K_per_cm3": 1.1e+20, "valence_top_at": "zone-boundary point k = (0.5, 0.5, 0)", "distance_to_the_next_valence_band_eV": 0.01}, "ground_state": {"method": "r²SCAN", "program": "dft", "energy_above_hull_meV_per_atom": 0, "magnetic_order": "none"}, "notes_on_the_results": {"notes": ["Electrons, whose edge lies at the zone-boundary point k = (0.5, 0.5, 0): 0.74 mₑ in the ab plane and 14000 along c, with a harmonic mean of 1.11. Their density-of-states mass, with all bands and valleys, is 2.06 mₑ. At the edge's own wavevector, the next band lies 2.23 eV higher. Among the states within 0.1 eV of the edge, that vertical distance falls to about 2.14 eV.", "Holes, whose edge lies at the zone-boundary point k = (0.5, 0.5, 0): 1.08 mₑ in the ab plane and over 2500 along c, with a harmonic mean of 1.62. Their density-of-states mass, with all bands and valleys, is 2.72 mₑ. At the edge's own wavevector, the next band lies 0.07 eV lower. Among the states within 0.1 eV of the edge, that vertical distance falls to about 0.01 eV."]}, "run_times": {"this_property": ["r²SCAN single point with band energies, 3 runs (11 atoms, 64 k-points): from 4 s (bands at 40 k-points) to 8 s (bands at 1 k-point) on 4 vCPUs, summing to 19 s.", "r²SCAN single point with band energies, 3 runs (11 atoms, 64 k-points): from 6 s (bands at 320 k-points) to 14 s (bands at 113 k-points) on 16 vCPUs, summing to 27 s.", "BoltzTraP2, band interpolation and Boltzmann transport (11 atoms, 3 bands, 235 irreducible k-points): 5 s on 4 vCPUs (AMD EPYC).", "Together these used 8.8 vCPU-minutes."]}}